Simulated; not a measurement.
{"formula": "RhIrCuSi", "space_group": "F-43m", "property": "Bader charges", "method": {"name": "r²SCAN, with Bader's analysis of the density", "program": "our DFT code", "known_error": "In our tests on over 100 crystals, our DFT code's and VASP's mean charges of an element differed by 0.01 e in the median, and by about 0.3 e at most, in perchlorates, where our DFT code's match a calculation with all the electrons."}, "notes": ["A Bader charge is not an oxidation state: in a salt it's usually smaller, and in an alloy it also counts how the atoms share the space.", "Our own script averages the atoms' charges, and gives any maximum of the density on a bond between two like atoms of a non-metal or metalloid to those atoms.", "Electrons between the atoms, as in an electride, count as an atom's unless the density has a maximum there.", "The values leave out spin–orbit coupling."], "values": {"mean_charges_e": {"Rh": -0.42, "Ir": -0.96, "Cu": 0.33, "Si": 1.05}, "mean_basin_volumes_Å3": {"Rh": 14.5, "Ir": 17.3, "Cu": 9.2, "Si": 9.3}}, "structure": {"cell": {"a": 5.86}, "sites": [["Rh", "4a", 0, 0, 0], ["Ir", "4b", 0.5, 0.5, 0.5], ["Cu", "4c", 0.25, 0.25, 0.25], ["Si", "4d", 0.75, 0.75, 0.75]], "relaxed_in": "r²SCAN", "starting_structure": "a calculated one from the Alexandria database"}, "ground_state": {"method": "r²SCAN", "program": "our DFT code", "energy_above_hull_meV_per_atom": 31, "magnetic_order": "none"}, "run_times": {"this_property": ["Our DFT code, r²SCAN single point with Bader charges (4 atoms, 16×16×16 k-mesh): 18 s on 4 vCPUs (AMD EPYC)."]}}